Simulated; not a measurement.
{"formula": "Ca3Pd2Cu7", "space_group": "R-3m", "property": "plasma frequency and Fermi velocity", "method": {"name": "r²SCAN", "program": "The DFT code and BoltzTraP2 26.3.1", "known_error": "In our tests on 28 metals, its plasma frequencies missed the measured ones by 13% in the median and were mostly too high, most of all in the magnets Fe and FeSn, at 1.7 and 2.6 times the measured."}, "notes": ["BoltzTraP2 interpolated the bands from 826 irreducible k-points. The sums over the Fermi surface are at 300 K, without spin–orbit coupling. The plasma frequency is Drude's, unscreened. All electrons are taken to have one mean free path λ, which isn't calculated. Correlations that make electrons heavier are left out."], "structure": {"cell": {"a": 5.144, "c": 25.578}, "sites": [["Ca", "3a", 0, 0, 0], ["Ca", "6c", 0, 0, 0.1403], ["Pd", "6c", 0, 0, 0.3323], ["Cu", "3b", 0, 0, 0.5], ["Cu", "18h", 0.166, 0.834, 0.4172]], "relaxed_in": "r²SCAN", "starting_structure": "a calculated one from the Alexandria database"}, "values": {"plasma_frequency_eV": 4.81, "rms_fermi_velocity_1e5_m_per_s": 5.98, "resistivity_times_mean_free_path_1e-16_ohm_m2": 13.4, "lowest_plasma_frequency_eV": 4.74, "highest_plasma_frequency_eV": 4.85, "resistivity_times_mean_free_path_along_best_axis_1e-16_ohm_m2": 13.4, "resistivity_times_mean_free_path_along_worst_axis_1e-16_ohm_m2": 13.5}, "ground_state": {"method": "r²SCAN", "program": "dft", "energy_above_hull_meV_per_atom": 64, "magnetic_order": "none"}, "notes_on_the_results": {"notes": ["The plasma frequency is 4.85 eV in the ab plane and 4.74 along c, with a root mean square of 4.81. On their own k-mesh, these sums have 0.40 states per eV and atom at the Fermi level.", "The resistivity times λ is 13.4 × 10⁻¹⁶ Ω m² in the ab plane and 13.5 along c, with a harmonic mean of 13.4."]}, "run_times": {"this_property": ["r²SCAN single point with band energies (12 atoms, 256 k-points, bands at 50 k-points): 21 s on 4 vCPUs (Intel Xeon).", "r²SCAN single point with band energies, 7 runs (12 atoms, 256 k-points): from 9 s (bands at 132 k-points) to 44 s (bands at 320 k-points) on 16 vCPUs, summing to 2.7 min.", "BoltzTraP2, band interpolation and Boltzmann transport, 4 runs (12 atoms, 6 bands): from 8 s (132 irreducible k-points) to 13 s (826 irreducible k-points) on 4 vCPUs (AMD EPYC), summing to 40 s.", "Together these used 48 vCPU-minutes."]}}